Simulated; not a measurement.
{"formula": "BiTa7O19", "space_group": "P-6c2", "property": "effective masses", "method": {"name": "r²SCAN without spin–orbit coupling or phonons, as the bare bands' conductivity masses, averaged over each edge's carriers at 300 K", "program": "The DFT code and BoltzTraP2 26.3.1"}, "notes": ["A carrier's mass is the harmonic mean over directions.", "The distance to the next band is the least at one k-point, among the states within 0.1 eV of the edge.", "Spin–orbit coupling on its heavy atoms can change the masses markedly.", "The remaining notes are on the crystal's structure and ground state.", "With spin–orbit coupling a gap in r²SCAN is usually too narrow, so it needn't be nearer the real one than the gap without."], "caution": "Some of these results are doubtful; see the notes after them.", "structure": {"cell": {"a": 6.226, "c": 20.055}, "sites": [["Bi", "2a", 0, 0, 0], ["Ta", "2c", "1/3", "2/3", 0], ["Ta", "12l", 0.0266, 0.3341, 0.1564], ["O", "4g", 0, 0, 0.134], ["O", "4h", "1/3", "2/3", 0.1669], ["O", "6k", 0.0437, 0.2922, 0.25], ["O", "12l", 0.0991, 0.3832, 0.0571], ["O", "12l", 0.4209, 0.0875, 0.6537]], "relaxed_in": "r²SCAN", "starting_structure": "a measured one from the Crystallography Open Database"}, "values": {"electron_mass_mₑ": 3.9, "electron_masses_by_direction_mₑ": {"in the ab plane": 3.3, "along c": 6.4}, "electron_density_of_states_mass_mₑ": 7.7, "effective_density_of_conduction_states_at_300_K_per_cm3": 5.4e+20, "conduction_bottom_at": "M", "distance_to_the_next_conduction_band_eV": 0.0, "hole_mass_mₑ": 3.2, "hole_masses_by_direction_mₑ": {"in the ab plane": 2.6, "along c": 6.1}, "hole_density_of_states_mass_mₑ": 6.2, "effective_density_of_valence_states_at_300_K_per_cm3": 3.8e+20, "valence_top_at": "K", "distance_to_the_next_valence_band_eV": 0.0}, "ground_state": {"method": "r²SCAN", "program": "dft", "energy_above_hull_meV_per_atom": 0, "magnetic_order": "none"}, "notes_on_the_results": {"notes": ["The remaining notes are on the crystal's structure and ground state.", "The ground state's band edges weren't searched for again with spin–orbit coupling, so its gap with that may be too wide.", "Without spin–orbit coupling, a wide gap in r²SCAN of an oxide of Bi is typically within about 10% of the measured edge of absorption."], "on_the_method": {"known_error": "We have no test on bands as narrow as its electrons' and holes', whose masses depend strongly on the functional, and whose real carriers often hop as small polarons."}}, "run_times": {"this_property": ["r²SCAN single point with band energies, 6 runs (54 atoms, 32 k-points): from 25 s (bands at 16 k-points) to 5.3 min (bands at 320 k-points) on 16 vCPUs (AMD EPYC), summing to 15 min.", "BoltzTraP2, band interpolation and Boltzmann transport (54 atoms, 20 bands, 413 irreducible k-points): 19 s on 4 vCPUs (Intel Xeon).", "Together these used 4.0 vCPU-hours."]}}